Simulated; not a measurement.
{"formula": "Mg3Mn4O7", "space_group": "Immm", "property": "altermagnetism and spin splitting", "method": {"name": "r²SCAN+U (U = 1.7 eV on Mn)", "program": "dft", "known_error": "Its classing of a given order agreed with a second analysis for all 137 antiferromagnets in our tests, so it is as sure as the calculated order and structure."}, "notes": ["The remaining notes are on the crystal's structure and ground state.", "In our tests on oxides of divalent Mn or Ni, the gap in r²SCAN with a U was mostly too narrow, by up to 1.8 eV.", "r²SCAN+U can choose the wrong magnetic order, or give one to a crystal that really has none."], "values": {"is_altermagnet": false, "largest_spin_moment_within_a_sphere_μB": 4.21}, "structure": {"cell": {"a": 3.059, "b": 4.356, "c": 21.646}, "sites": [["Mg", "2a", 0, 0, 0], ["Mg", "4i", 0, 0, 0.1412], ["Mn", "4i", 0, 0, 0.2851], ["Mn", "4i", 0, 0, 0.4286], ["O", "2d", 0.5, 0, 0.5], ["O", "4j", 0.5, 0, 0.0703], ["O", "4j", 0.5, 0, 0.2085], ["O", "4j", 0.5, 0, 0.3565]], "relaxed_in": "r²SCAN+U (U = 1.7 eV on Mn)", "starting_structure": "a calculated one from the Materials Project"}, "ground_state": {"method": "r²SCAN+U", "program": "dft", "energy_above_hull_meV_per_atom": 27, "magnetic_order": "antiferromagnetic"}, "notes_on_the_results": {"notes": ["In the calculated order, spins are opposed in all of the Mn2–Mn2 pairs at 3.06 Å and in 2/3 of the Mn1–Mn1 pairs at 3.06 Å. An element's sites are numbered as they come in the structure. The real crystal's pattern can be another.", "It isn't an altermagnet, since a translation takes one spin's atoms to the other's, which makes the two spins' bands the same at every k-point. None of the orders that were searched is one."]}}